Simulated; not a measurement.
{"material": "P6₃/mmc Ho(0001) on P6/mmm TaB₂(0001)", "family": "joints between two conductors", "design": {"substrate": "TaB2", "film": "Ho", "fit": 1}, "method": "One abrupt interface between two stoichiometric slabs in vacuum, at 0 K, with the film strained to the substrate. Indices are on the axes of each space group's standard setting. Each crystal was relaxed beforehand in r²SCAN+rVV10 in VASP. The learned potential PET-MAD ranked its faces and endings, and with D3 chose the arrangement, and but for magnetic metals and some other magnets set the film's thinning and inner displacements and each slab's far face, which DFT holds as they are. r²SCAN+rVV10 in our DFT code (PAW, 480 eV, dipole correction) relaxed up to 6 Å on each side of the interface, and the same atoms of each slab alone, for up to three pairs of endings. The values are those of the pair with the highest work of separation less the cost of its two cuts, which is the potential's less what the bare slabs gain in DFT.", "check_against_measurements": {"summary": "The works were compared with published values for 30 pairs. The 6 pairs of solid elements, whose values rest on estimated surface energies, were 0.27 J/m² off (root mean square), but the 24 of a metal on a carbide, nitride or boride, mostly measured as liquid drops and then raised by 28% (the median by which the solid metals' calculated surface energies exceed their liquids' measured surface tensions), were 1.3 J/m² too high on average, and their differences hardly beat predicting none (1.15 against 1.26 J/m²). The work functions of 41 faces, nearly all of elements, were 0.31 eV off, and 0.11 eV too low on average. Works between other compounds, and the distance, are unchecked. About a fifth of the library was added after this comparison: most of its magnets, ordered alloys and semimetals, every crystal of over 24 atoms, and those with Pr, Nd or a noble gas.", "properties": {"work of separation": {"bar": "missed, with an error in a change of 1.18 J/m², against a bar of 0.45 and 1.44 for predicting no change", "least_change_taken_as_resolved": "1.45 J/m²"}, "contact potential": {"bar": "missed, with an error in a change of 0.41 eV, against a bar of 0.30 and 0.82 for predicting no change", "least_change_taken_as_resolved": "0.45 eV"}}}, "known_limit": "Where our DFT code holds a lanthanide's 4f shell in the core, it uses pslibrary's PAW files with an added f projector. That projector was set by agreement with VASP, so a repeat in VASP isn't wholly independent.", "warnings": ["The 4f electrons of Ho are held in the core, as for a trivalent atom, by pslibrary's PAW files with an added f projector that was set by agreement with VASP.", "Nothing tests how far the two crystals would react in time, or whether this interface could be grown. Other faces, endings or oxygen contents can give very different values."], "substrate": {"formula": "TaB2", "space_group": "P6/mmm", "lattice_lengths_A": [3.082, 3.082, 3.31], "face": "(0001)", "cells_in_the_ending": 1, "outer_planes_before_relaxing": "B₂, Ta at 1.7 Å", "on_the_relaxed_bare_face": "each element's outermost atom lies at a depth of 0.0 Å for B and 1.7 Å for Ta", "bare_work_function_eV": 6.31}, "film": {"formula": "Ho", "space_group": "P6_3/mmc", "lattice_lengths_A": [3.595, 3.595, 5.544], "face": "(0001)", "cells_in_the_ending": 1, "outer_planes_before_relaxing": "Ho, Ho at 2.8 Å", "note": "The lattice lengths are the unstrained crystal's, and the bare levels the strained film's.", "bare_work_function_eV": 3.4}, "fit": "3 cells of Ho(0001) on 4 of TaB₂(0001), with [01-10] along [11-20], in 32.9 Å² and 63 atoms; the film is strained by −1.0% and −1.0% in the plane and +0.9% along its normal", "values": {"work_of_separation_J_per_m2": 4.63, "shortest_distance_across_A": 2.57, "contact_potential_eV": -2.91}, "standard_errors": {}, "definitions": {"work_of_separation_J_per_m2": "The energy to part the interface into two relaxed slabs, with the film still strained.", "shortest_distance_across_A": "The shortest distance between an atom of the substrate and one of the film.", "contact_potential_eV": "The film's work function less the substrate's, on the bare faces that join."}, "search": ["the learned potential PET-MAD, with D3's dispersion, relaxed 32 placings of 2 pairs of endings, and has a work of separation of 4.43 J/m² for this one", "TaB₂ ends, before relaxing and in one cell of its face, in B₂, Ta at 1.7 Å", "Ho ends, before relaxing and in one cell of its face, in Ho, Ho at 2.8 Å", "the potential has no spin, and was given Y in place of Ho"], "other_endings": ["in the same DFT with TaB₂ ending in Ta, B₂ at 1.7 Å, which ranks 0.95 J/m² behind: contact potential −1.51 eV and work of separation 3.59 J/m², with a bare work function of 4.91 eV for TaB₂ and Ho–Ta nearest across (its joined cell's furthest atom, of Ta, moved 0.14 Å)"], "bonding": "shortest distance across 2.57 Å (Ho–B, the film's atom first); contacts within 1.17 times their covalent radii and 0.7 Å of both atoms' shortest: Ho–B 54.7 per nm² at 2.57–2.59 Å", "structure": {"cell_A": [[6.164, 0.0, 0.0], [-3.082, 5.338, 0.0], [0.0, 0.0, 38.4]], "symbols": "Ta B B Ta B B Ta B B Ta B B Ta B B Ta B B Ta B B Ta B B Ta B B Ta B B Ta B B Ta B B Ta B B Ta B B Ta B B Ta B B Ho Ho Ho Ho Ho Ho Ho Ho Ho Ho Ho Ho Ho Ho Ho", "substrate_atoms": 48, "positions_from_the_learned_potential_A": [[3.08, 5.34, 6.68], [-0.0, 1.78, 8.24], [1.54, 0.89, 8.24], [3.08, 5.34, 9.9], [0.0, 1.78, 11.56], [1.54, 0.89, 11.56], [0.0, 0.0, 13.21], [-0.0, 1.78, 14.86], [1.54, 0.89, 14.85], [3.08, 5.34, 16.48], [0.0, 1.78, 18.16], [1.56, 0.88, 18.16], [4.62, 2.67, 6.68], [-1.54, 4.45, 8.24], [-0.0, 3.56, 8.24], [4.62, 2.67, 9.9], [-1.54, 4.45, 11.56], [0.0, 3.56, 11.56], [-1.54, 2.67, 13.21], [-1.54, 4.45, 14.85], [-0.0, 3.56, 14.85], [4.62, 2.67, 16.48], [-1.53, 4.46, 18.16], [0.0, 3.58, 18.16], [-0.0, 5.34, 6.68], [3.08, 1.78, 8.24], [4.62, 0.89, 8.24], [0.0, 5.34, 9.9], [3.08, 1.78, 11.56], [4.62, 0.89, 11.56], [3.08, -0.0, 13.21], [3.08, 1.78, 14.85], [4.62, 0.89, 14.85], [-0.0, 5.34, 16.46], [3.08, 1.76, 18.16], [4.61, 0.88, 18.16], [1.54, 2.67, 6.68], [1.54, 4.45, 8.24], [3.08, 3.56, 8.24], [1.54, 2.67, 9.9], [1.54, 4.45, 11.56], [3.08, 3.56, 11.56], [1.54, 2.67, 13.21], [1.54, 4.45, 14.85], [3.08, 3.56, 14.86], [1.54, 2.67, 16.48], [1.53, 4.46, 18.16], [3.08, 3.56, 18.16], [2.05, 1.77, 31.72], [-0.01, 5.33, 28.94], [2.05, 1.78, 26.04], [0.0, 5.33, 22.72], [1.55, 2.66, 20.06], [-1.03, 3.55, 31.72], [-0.01, 1.77, 28.94], [-1.03, 3.56, 26.04], [0.0, 1.77, 23.29], [-1.54, 2.68, 20.06], [2.05, 5.33, 31.72], [3.07, 3.55, 28.94], [5.13, 0.0, 26.04], [3.08, 3.55, 23.3], [3.07, 5.34, 20.06]], "relaxed_positions_A": [[3.08, 5.34, 6.68], [-0.0, 1.78, 8.24], [1.54, 0.89, 8.24], [3.08, 5.34, 9.9], [0.0, 1.78, 11.56], [1.54, 0.89, 11.56], [0.0, 0.0, 13.21], [0.0, 1.78, 14.86], [1.54, 0.89, 14.85], [3.08, 5.34, 16.47], [-0.0, 1.78, 18.17], [1.55, 0.88, 18.16], [4.62, 2.67, 6.68], [-1.54, 4.45, 8.24], [-0.0, 3.56, 8.24], [4.62, 2.67, 9.9], [-1.54, 4.45, 11.56], [0.0, 3.56, 11.56], [-1.54, 2.67, 13.21], [-1.54, 4.45, 14.85], [-0.0, 3.56, 14.85], [4.62, 2.67, 16.47], [-1.53, 4.46, 18.16], [0.0, 3.57, 18.16], [-0.0, 5.34, 6.68], [3.08, 1.78, 8.24], [4.62, 0.89, 8.24], [0.0, 5.34, 9.9], [3.08, 1.78, 11.56], [4.62, 0.89, 11.56], [3.08, 0.0, 13.21], [3.08, 1.78, 14.85], [4.62, 0.89, 14.85], [-0.0, 5.34, 16.46], [3.08, 1.77, 18.16], [4.61, 0.88, 18.16], [1.54, 2.67, 6.68], [1.54, 4.45, 8.24], [3.08, 3.56, 8.24], [1.54, 2.67, 9.9], [1.54, 4.45, 11.56], [3.08, 3.56, 11.56], [1.54, 2.67, 13.21], [1.54, 4.45, 14.85], [3.08, 3.56, 14.86], [1.54, 2.67, 16.47], [1.53, 4.45, 18.16], [3.08, 3.56, 18.17], [2.05, 1.76, 31.59], [-0.0, 5.33, 28.81], [2.05, 1.78, 25.91], [-0.0, 5.34, 22.81], [1.54, 2.67, 20.03], [-1.03, 3.54, 31.59], [-0.0, 1.77, 28.81], [-1.03, 3.56, 25.91], [-0.0, 1.78, 23.26], [-1.54, 2.67, 20.03], [2.05, 5.32, 31.59], [3.08, 3.55, 28.81], [5.14, -0.0, 25.91], [3.08, 3.56, 23.26], [3.08, 5.34, 20.03]], "largest_force_eV_per_A": 0.023}, "run_times": ["structure search with the learned potential PET-MAD and D3 (63 atoms): 99 s on 16 vCPUs (AMD EPYC).", "r²SCAN+rVV10 relaxation of a slab in our DFT code, 5 runs (15 to 63 atoms): 39 to 177 s each on 16 vCPUs (AMD EPYC).", "r²SCAN+rVV10 single point of a slab in our DFT code, 5 runs (15 to 63 atoms): 23 to 145 s each on 16 vCPUs (AMD EPYC)."]}